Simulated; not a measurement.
{"formula": "LaCoIn5", "space_group": "P4/mmm", "property": "surface energy and work function", "of": {"face": "(1 0 1)", "termination": "half a plane of La, with In at 0.74 Å beneath it as cut"}, "method": {"name": "r²SCAN on a slab", "program": "dft"}, "notes": ["The cut leaves half of one plane on each side, and a face that ends in a whole plane can have very different values.", "The cut breaks 16.9 In–In (2.87 to 3.33 Å), 14.4 La–In (3.28 to 3.33 Å) and 4.8 Co–In (2.73 Å) bonds per nm², for the two new faces together.", "The slab is bare and stoichiometric. A learned potential (PET-OMat) chose its cut and starting positions, from which r²SCAN relaxed it.", "The remaining notes are on the crystal's structure and ground state.", "r²SCAN puts the magnetic metals Cr, Fe and Co too low in energy beside many of their compounds, so one that has been made can seem unstable, most of all where that element is among its competing phases."], "caution": "Some of these results are doubtful; see the notes after them.", "values": {"surface_energy_J_per_m2": null, "work_function_eV": null}, "structure": {"cell": {"a": 4.644, "c": 7.643}, "sites": [["La", "1a", 0, 0, 0], ["Co", "1b", 0, 0, 0.5], ["In", "1c", 0.5, 0.5, 0], ["In", "4i", 0, 0.5, 0.3124]], "relaxed_in": "r²SCAN", "starting_structure": "a calculated one from the Materials Project", "slab": {"atoms": 42, "thickness_A": 11.9, "surface_cell": {"a": 8.94, "b": 9.29, "gamma": 90.0}}}, "ground_state": {"method": "r²SCAN", "program": "dft", "energy_above_hull_meV_per_atom": 16, "magnetic_order": "antiferromagnetic"}, "notes_on_the_results": {"notes": ["The slab, or the cell that it's set against, may not have kept the crystal's state of spins and orbitals. So its figures are unreliable, and none is given as a value.", "The remaining notes are on the crystal's structure and ground state.", "Only some starts reach its moments, and DFT often gives such a metal moments that the real one lacks, so this one's may not be real."], "on_the_method": {"known_error": "None applies, since it gives no value."}}, "run_times": {"this_property": ["The learned potential PET-OMat, first guess at the structure, which DFT may not use (14 atoms): 10 s on 4 vCPUs (AMD EPYC).", "The learned potential PET-OMat, screening and relaxations of candidate slabs, 4 runs (at most 96 atoms): from 33 s (1 face) to 3.0 min (12 faces) on 16 vCPUs, summing to 4.9 min.", "r²SCAN relaxation in a fixed cell, 5 runs (spin-polarised, cell with vacuum): from 76 s (28 atoms, 36 k-points, 5 steps) to 4.6 min (42 atoms, 20 k-points, 7 steps) on 16 vCPUs (AMD EPYC), summing to 15 min.", "r²SCAN single point, 8 runs (spin-polarised): from 28 s (14 atoms, 9×9×9 k-mesh) to 3.9 min (42 atoms, 49 k-points, cell with vacuum) on 16 vCPUs (AMD EPYC), summing to 18 min.", "Together these used 10 vCPU-hours.", "These runs were for 5 cuts of its faces together."]}}